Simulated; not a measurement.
{"formula": "LaNi3Sn2", "space_group": "P-62m", "property": "electric field gradients and quadrupole couplings", "method": {"name": "r²SCAN", "program": "our DFT code", "known_error": "In our tests on 74 crystals, 83 quadrupole couplings of various elements lay typically 10% from the measured ones, and within 25% four times in five, though small ones can be far off."}, "notes": ["The gradients are for atoms at rest. Vzz is the tensor's principal value of largest size. A coupling is the size of eQVzz/h, for the isotope's tabulated quadrupole moment Q (Stone, IAEA, INDC(NDS)-0833, 2021). A site's number counts its element's sites in the structure's order.", "Spin–orbit coupling is left out, which can move the gradients at and beside Sn. In our tests it moved some heavy elements' by next to nothing, and Bi's in Bi₂Se₃ by over half."], "caution": "Some of these results are doubtful; see the notes after them.", "structure": {"cell": {"a": 9.397, "c": 4.318}, "sites": [["La", "1a", 0, 0, 0], ["La", "2d", "1/3", "2/3", 0.5], ["Ni", "3g", 0.2836, 0, 0.5], ["Ni", "6j", 0.1588, 0.7812, 0], ["Sn", "3f", 0.4553, 0, 0], ["Sn", "3g", 0.7369, 0, 0.5]], "relaxed_in": "r²SCAN", "starting_structure": "a guess, made by putting other elements into another crystal's structure, and relaxing or resizing it with learned potentials"}, "values": {"sites": {"La1": {"Vzz_1e21_V_per_m2": 3.87, "asymmetry": 0.0, "Vzz_axis": "along c", "isotope": "139La", "quadrupole_coupling_size_MHz": 19.3, "highest_NQR_line_MHz": 4.13}, "La2": {"Vzz_1e21_V_per_m2": -3.52, "asymmetry": 0.0, "Vzz_axis": "along c", "isotope": "139La", "quadrupole_coupling_size_MHz": 17.5, "highest_NQR_line_MHz": 3.76}, "Ni1": {"Vzz_1e21_V_per_m2": 1.23, "asymmetry": 0.56, "isotope": "61Ni", "quadrupole_coupling_size_MHz": 4.82, "highest_NQR_line_MHz": 2.53}, "Ni2": {"Vzz_1e21_V_per_m2": -2.17, "asymmetry": 0.78, "isotope": "61Ni", "quadrupole_coupling_size_MHz": 8.49, "highest_NQR_line_MHz": 4.65}, "Sn1": {"Vzz_1e21_V_per_m2": -10.7, "asymmetry": 0.64}, "Sn2": {"Vzz_1e21_V_per_m2": 20.3, "asymmetry": 0.06}}}, "ground_state": {"method": "r²SCAN", "program": "our DFT code", "energy_above_hull_meV_per_atom": 34, "magnetic_order": "none"}, "notes_on_the_results": {"notes": ["The gradient at Ni1 and Ni2 is less sure than the known error says. In our repeats of gradients over 0.3 × 10²¹ V/m² that passed our other checks, our DFT code's and VASP's sizes differed by over a quarter at 17 of 48 sites of Ni and 12 of 44 of Ir, against 4% of all others.", "At Ni1, Ni2, Sn1 and Sn2, a coarser mesh of k-points may change the gradient by up to a quarter, or by 0.04 × 10²¹ V/m² where it is small."]}, "run_times": {"this_property": ["Our DFT code, r²SCAN single point with electric field gradients (18 atoms, 735 k-points): 22 s on 16 vCPUs (AMD EPYC).", "Our DFT code, r²SCAN single point with electric field gradients (18 atoms, 324 k-points): 2.6 min on 4 vCPUs (Intel Xeon).", "Together these used 16 vCPU-minutes."]}}